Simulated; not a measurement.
{"formula": "MnSnO3", "space_group": "R-3", "property": "magnetic ordering temperature, exchange couplings and magnons", "method": {"name": "r²SCAN+U (U = 1.7 eV on Mn) fit to collinear orders' energies, with a classical Monte Carlo", "program": "The DFT code and UppASD 6.0.2", "known_error": "On oxides and fluorides with a U it was mostly too low, and came within a quarter of the measured ordering temperature for 7 of 9 in our first test but only 1 of 11 in a second, where it gave 0.1 to 2 times the measured one, and it was far too high for a ferromagnetic iodide."}, "notes": ["The couplings are from the energies of collinear orders, with the relaxed crystal held. 13 runs were made, in cells of up to 20 atoms. The k-meshes have 36 to 98 points.", "The magnons are from linear spin-wave theory without anisotropy.", "The Curie–Weiss temperature is much rougher than an ordering temperature, and can have the wrong sign where couplings compete.", "A coupling's neighbours are the number of such pairs that an atom of its first site has, on average.", "With the same couplings, quantum spins S would have mean-field and Curie–Weiss temperatures (S + 1)/S times as large as these classical ones.", "With a U the couplings and magnons may still be too strong. Classical spins order too low, which can hide that in the temperature.", "The values leave out spin–orbit coupling.", "The remaining notes are on the crystal's structure and ground state.", "In our tests on oxides of divalent Mn or Ni, the gap in r²SCAN with a U was mostly too narrow, by up to 1.8 eV.", "r²SCAN+U can choose the wrong magnetic order, or give one to a crystal that really has none."], "structure": {"cell": {"a": 5.377, "c": 14.504}, "sites": [["Mn", "6c", 0, 0, 0.137], ["Sn", "6c", 0, 0, 0.3486], ["O", "18f", 0.0174, 0.3088, 0.254]], "relaxed_in": "r²SCAN+U (U = 1.7 eV on Mn)", "starting_structure": "a measured one from the Crystallography Open Database"}, "values": {"neel_temperature_K": 28, "mean_field_temperature_K": 41, "curie_weiss_temperature_K": -57, "model_keeps_the_order": true, "magnon_bandwidth_meV": 4.2, "fastest_magnon_speed_km_per_s": 1.6, "mean_spins_with_what_they_induce_μB": {"Mn": 5.0}, "chief_couplings": [{"pair": "Mn–Mn", "distance_Å": 3.22, "neighbours": 3, "spins": "opposed", "J_meV": -2.73}, {"pair": "Mn–Mn", "distance_Å": 3.97, "neighbours": 1, "spins": "opposed", "J_meV": -1.15}, {"pair": "Mn–Mn", "distance_Å": 5.38, "neighbours": 6, "spins": "parallel", "J_meV": -0.12}, {"pair": "Mn–Mn", "distance_Å": 5.75, "neighbours": 6, "spins": "parallel", "J_meV": -0.22}, {"pair": "Mn–Mn", "distance_Å": 6.27, "neighbours": 3, "spins": "opposed", "J_meV": -0.38}, {"pair": "Mn–Mn", "distance_Å": 6.49, "neighbours": 3, "spins": "opposed", "J_meV": -0.7}]}, "measured": ["Measured on MnSnO3 (corundum, R-3c): Curie-Weiss temperature -190 K (powder, high-pressure phase, fit above 50 K)."], "ground_state": {"method": "r²SCAN+U", "program": "dft", "energy_above_hull_meV_per_atom": 1, "magnetic_order": "antiferromagnetic"}, "notes_on_the_results": {"notes": ["They are fitted to E = −Σ J e·e over pairs of unit vectors, so a positive J favours parallel spins. There are 6 couplings, out to 6.5 Å, which take in those of longer bonds. The fit misses the energies by 0.04 meV per spin, where those energies span 13 meV per spin.", "All of one atom's couplings add up to: Mn +10.5 meV. In such a sum each counts as positive where it favours this order. In the model, parallel spins lie 13 meV per spin above this order, with the structure held.", "In the model this order is stable against every small turn, so no spiral, canting or other order lies lower."]}, "run_times": {"this_property": ["r²SCAN+U single point, 6 runs (spin-polarised): from 6 s (10 atoms, 98 k-points) to 22 s (20 atoms, 49 k-points) on 4 vCPUs (AMD EPYC), summing to 79 s.", "r²SCAN+U single point, 7 runs (20 atoms, spin-polarised): from 8 s to 29 s (both of those: 48 k-points) on 16 vCPUs, summing to 1.8 min.", "UppASD, classical Heisenberg Monte Carlo temperature scan with the model's ground state and spin waves (2 spins and 22 couplings per cell, supercells of some thousands of spins): 22 s on 16 vCPUs (AMD EPYC).", "Together these used 40 vCPU-minutes."]}}